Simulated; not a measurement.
{"formula": "YSb3Te6", "space_group": "P2_1/m", "property": "band gap", "method": {"name": "HSE06, without phonons or spin–orbit coupling, but for the values that name the coupling", "program": "dft", "known_error": "In our tests on 27 semiconductors to which it gave under 1 eV, HSE06 missed the measured gap by 0.2 eV on average."}, "notes": ["HSE06's band edges were sought on its k-mesh, at points where the ground state's bands lie at or near their edges, and where its own levels pointed to a narrower gap. So a place that symmetry doesn't fix is usually taken from those bands, and is only rough.", "The change that spin–orbit coupling makes to the gap is from HSE06 made self-consistent with it.", "In our tests on 16 gaps under 4 eV, HSE06 with the coupling was 0.2 eV narrower than measured on average, and it can be 1 eV narrower in an ionic crystal.", "Coordinates of k are in the reciprocal axes of the conventional cell."], "caution": "The crystal's structure or ground state is in some doubt; see the notes after the results.", "structure": {"cell": {"a": 12.932, "b": 4.229, "c": 12.899, "beta": 109.24}, "sites": [["Y", "2e", 0.1919, 0.25, 0.0413], ["Sb", "2e", 0.343, 0.25, 0.4481], ["Sb", "2e", 0.6037, 0.25, 0.1428], ["Sb", "2e", 0.9577, 0.25, 0.6964], ["Te", "2e", 0.1258, 0.25, 0.4742], ["Te", "2e", 0.2359, 0.25, 0.8026], ["Te", "2e", 0.5715, 0.25, 0.3904], ["Te", "2e", 0.6109, 0.25, 0.9227], ["Te", "2e", 0.7641, 0.25, 0.7572], ["Te", "2e", 0.9713, 0.25, 0.1053]], "relaxed_in": "r²SCAN+rVV10", "starting_structure": "a calculated one from the Alexandria database"}, "values": {"band_gap_eV": 0.7, "gap_type": "indirect", "valence_top_at": "zone-boundary point k = (0, 0, 0.5)", "conduction_bottom_at": "near k = (0.51, 0, −0.3)", "least_direct_gap_eV": 0.8, "least_direct_gap_at": "near k = (0.04, 0, 0.41)", "band_gap_with_spin_orbit_eV": 0.51, "least_direct_gap_with_spin_orbit_eV": 0.66}, "ground_state": {"method": "r²SCAN+rVV10", "program": "dft", "energy_above_hull_meV_per_atom": 33, "band_gap_eV": 0.47, "band_gap_with_spin_orbit_eV": 0.33, "magnetic_order": "none"}, "notes_on_the_results": {"notes": ["At their nearest, the two edges' k-points lie 0.24 Å⁻¹ apart.", "The coupling changes the ground state's gap by at most a third, and on average narrows its direct gaps by under a third of the least one, so the bands are taken not to be inverted by it.", "The remaining notes are on the crystal's structure and ground state.", "The ground state's band edges weren't searched for again with spin–orbit coupling, so its gap with that may be too wide."]}, "run_times": {"this_property": ["HSE06 single point with band energies, 2 runs (20 atoms, bands at 6 k-points): 43 s (15 k-points) and 54 s (18 k-points) on 32 vCPUs (AMD EPYC).", "HSE06 single point with band energies (20 atoms, 8 k-points, bands at 5 k-points): 80 s on 16 vCPUs (AMD EPYC).", "HSE06+SOC single point with band energies (20 atoms, 15 k-points, bands at 4 k-points): 5.1 min on 32 vCPUs (AMD EPYC).", "Together these used 4.0 vCPU-hours."]}}